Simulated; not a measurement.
{"title": "SiH₃(g) + H* → SiH₄(g), at a surface Si atom that is rebonded to a step on H-covered Si(001)-2×1 with rebonded SB steps", "sort": "abstraction by a radical", "process": "epitaxy on Si from the vapour, or its doping, pretreatment or contamination", "equation": "SiH₃(g) + H* → SiH₄(g)", "surface": "H-covered Si(001)-2×1 with rebonded SB steps: a strip of the top layer, three dimers long, that repeats every eight surface spacings. The steps cross its dimer rows, and the lower terrace's first atoms are bonded to their edges. Each dangling bond bears H. The site is a surface Si atom that is rebonded to a step. In the equation, * marks a group on the surface.", "molecules": ["the silyl radical"], "series": [{"series": "abstraction by a radical, as the face changes (reaction: SiH₃(g) + H* → SiH₄(g); crystal: Si; cover of the other sites: H)", "what_changes": "the face", "here": "(001)-2×1 with rebonded SB steps, at a surface Si atom that is rebonded to a step"}, {"series": "abstraction by a radical, as the reaction changes (crystal: Si; face: (001)-2×1 with rebonded SB steps; cover of the other sites: H; at a surface Si atom that is rebonded to a step)", "what_changes": "the reaction", "here": "SiH₃(g) + H* → SiH₄(g)"}], "method": {"slab": "The slab has 7 atomic layers, and was built at the bulk's r²SCAN+rVV10 lattice constants. Its lowest two layers are held, as is the underside's ending of H. The top's reconstruction and cover were chosen, and weren't tested against others. For this record DFT relaxed all but the 128 held atoms of the slab's 296 (Si₂₀₄H₉₂), in a periodic cell of 15.37 by 30.75 Å at 90° (4.73 nm²) that is 25 Å high.", "dft": "Plane-wave PAW DFT in our DFT code, with a cutoff of 510 eV (around which the plane waves fade out), the single k-point (0.25, 0.25), Gaussian smearing of 0.02 eV and a dipole correction. Each gas is one molecule in a box, at the same cutoff. Structures were converged on r²SCAN+rVV10's own forces, to 0.03 eV/Å unless a doubt says otherwise, by our optimiser, in which a learned potential only chooses the next point. Each energy is then a single point with a search for lower electronic states, magnetic ones included. The values in HSE06-D3(BJ), rev-vdW-DF2 and RPBE are such single points on r²SCAN+rVV10's structures, and not those methods' own minima or saddles. RPBE has no dispersion term, so can put a state that dispersion binds, as it does a large adsorbed molecule, far too high.", "search": "Paths were searched with the potential PET-MAD (PET-MAD-S 1.6, learned from r²SCAN without spin), with D3(BJ) added. From 1 choice of reacting atoms it relaxed 104 poses with the bonds half made, tried to climb from 10 of them to saddles, and drove the bonds from 10 other starts, and found 5 paths, repeats included. 2 of the lowest paths were then tried in DFT. The record gives one that runs downhill from the gas if there is one, and otherwise the lowest, preferring those without side reactions. Each saddle has a negative curvature in DFT, and was followed down on both sides. A lower path, or another reaction altogether, may exist. Any barrier between the gas and the path's start wasn't searched for in DFT.", "clusters": "A value “on a cluster” is the slab's in HSE06-D3(BJ), plus the named method's less HSE06-D3(BJ)'s on H19Si10, which is cut from each structure around the reacting atoms, with H on its 14 cut bonds. A gas is its own cluster. Those runs are our DFT code's, all-electron and scalar-relativistic, with the functionals in x2c-TZVPPall with added diffuse functions, and with no counterpoise correction. CCSD(T) is on restricted Hartree–Fock orbitals, with a frozen core and frozen natural orbitals, in x2c-TZVPPall, and MP2 adds the step to x2c-QZVPPall with diffuse functions, without extrapolating. Whatever the cluster leaves out, such as most of a molecule's binding by dispersion, stays the hybrid's. As a test of the cut, the change from r²SCAN+rVV10 to HSE06-D3(BJ) in the barrier differs by 0.04 eV between cluster and slab, or 8% of that value.", "zero_point_terms": "They are harmonic, from the vibrations of 9 atoms at and around the reacting bonds, with all the others held. Each is for r²SCAN+rVV10's own states, and needn't suit a method whose value is between others.", "warnings": "The optimiser's points go through the program's interface for dynamics, which can warn of a trajectory's energy whenever the search jumps to an unrelated structure. A real change of electronic state at a given structure shows against its single point, and is then listed as a doubt."}, "known_errors": ["This sort of step missed our check against measurements. Against 3 measured activation energies for an H atom to take hydrogen from silicon or diamond, with zero-point terms added and the lowest of our mechanisms for each, r²SCAN+rVV10 was off by 0.15 eV on average (131% of their mean size), and too low in each. Most of that error is diamond's, as silicon has almost no barrier.", "In 94 random steps of this kind, a second search with two to four times the tries found a path more than 0.1 eV lower, or one with no barrier, in 6, where barriers averaged 1.0 eV. Six slower ones hadn't ended, and neither search can find a mechanism that wasn't among its routes.", "On our structures, mostly of non-metals, VASP's single points repeated 133 of r²SCAN+rVV10's barriers to 0.008 eV on average (1% of their mean size), and 159 reaction energies to 0.012 eV (1%). A finer k-mesh moved such values by under 0.01 eV on average (under 1%), and by 0.17 eV at most.", "Energies are electronic ones, extrapolated to no smearing, with no zero-point, thermal or entropy terms and no spin–orbit coupling. They hold for this slab and coverage, and the slab's size wasn't varied for this case."], "doubts": ["Some of these results are doubtful; see the notes after them."], "reacting_bonds": {"site_and_mechanism": "the radical bonds to the H atom", "bonds_to_form": ["Si297–H295"], "bonds_to_break": ["Si23–H295"]}, "outcome": "One saddle was found on the path.", "values": [{"quantity": "barrier", "definition": "The energy of the saddle less that of the path's start.", "eV": {"r²SCAN+rVV10": 0.55, "CCSD(T) on a cluster": 0.56, "HSE06-D3(BJ)": 0.6, "rev-vdW-DF2": 0.51, "RPBE": 0.18, "ωB97M-V on a cluster": 0.6}, "agreement": "The slab's 3 methods with dispersion span 0.09 eV, or 16% of r²SCAN+rVV10's value.", "zero_point_term_to_add_eV": {"r²SCAN+rVV10": -0.13}}, {"quantity": "saddle's energy from the gas", "definition": "The energy of the saddle less that of the reactants apart. It's negative where the saddle lies below the gas's level.", "eV": {"r²SCAN+rVV10": -0.11, "CCSD(T) on a cluster": -0.04, "HSE06-D3(BJ)": -0.23, "rev-vdW-DF2": -0.19, "RPBE": 0.12, "ωB97M-V on a cluster": -0.08}, "agreement": "The slab's 3 methods with dispersion agree on the sign, and span 0.12 eV, or 109% of r²SCAN+rVV10's value. RPBE, without dispersion, has the opposite sign to r²SCAN+rVV10.", "zero_point_term_to_add_eV": {"r²SCAN+rVV10": -0.03}}, {"quantity": "reverse barrier", "definition": "The energy of the saddle less that of the path's end.", "eV": {"r²SCAN+rVV10": 0.61, "CCSD(T) on a cluster": 0.78, "HSE06-D3(BJ)": 0.66, "rev-vdW-DF2": 0.58, "RPBE": 0.48, "ωB97M-V on a cluster": 0.76}, "agreement": "The slab's 3 methods with dispersion span 0.08 eV, or 13% of r²SCAN+rVV10's value.", "zero_point_term_to_add_eV": {"r²SCAN+rVV10": -0.12}}, {"quantity": "adsorption energy", "definition": "The energy of the path's start less that of the reactants apart. It's negative where the gas binds, before it reacts. Only places near the reacting sites were searched.", "eV": {"r²SCAN+rVV10": -0.66, "CCSD(T) on a cluster": -0.6, "HSE06-D3(BJ)": -0.83, "rev-vdW-DF2": -0.71, "RPBE": -0.07, "ωB97M-V on a cluster": -0.68}, "agreement": "The slab's 3 methods with dispersion agree on the sign, and span 0.17 eV, or 26% of r²SCAN+rVV10's value. RPBE, without dispersion, has the same sign as r²SCAN+rVV10.", "zero_point_term_to_add_eV": {"r²SCAN+rVV10": 0.1}}, {"quantity": "reaction energy", "definition": "The energy of the products apart less that of the reactants apart. It's negative where the step releases energy. The surface after was relaxed from this path's end, and may not be in its lowest form.", "eV": {"r²SCAN+rVV10": -0.49, "CCSD(T) on a cluster": -0.54, "HSE06-D3(BJ)": -0.54, "rev-vdW-DF2": -0.53, "RPBE": -0.52, "ωB97M-V on a cluster": -0.54}, "agreement": "The slab's 3 methods with dispersion agree on the sign, and span 0.05 eV, or 10% of r²SCAN+rVV10's value. RPBE, without dispersion, has the same sign as r²SCAN+rVV10.", "zero_point_term_to_add_eV": {"r²SCAN+rVV10": 0.06}}, {"quantity": "reaction energy before anything leaves", "definition": "The energy of the path's end less that of the reactants apart.", "eV": {"r²SCAN+rVV10": -0.72, "CCSD(T) on a cluster": -0.82, "HSE06-D3(BJ)": -0.89, "rev-vdW-DF2": -0.78, "RPBE": -0.36, "ωB97M-V on a cluster": -0.85}, "agreement": "The slab's 3 methods with dispersion agree on the sign, and span 0.17 eV, or 24% of r²SCAN+rVV10's value. RPBE, without dispersion, has the same sign as r²SCAN+rVV10.", "zero_point_term_to_add_eV": {"r²SCAN+rVV10": 0.09}}, {"quantity": "desorption energy of what leaves", "definition": "The energy of the products apart less that of the path's end. It includes the surface's relaxation afterwards, and no barrier to it was searched for.", "eV": {"r²SCAN+rVV10": 0.24, "CCSD(T) on a cluster": 0.28, "HSE06-D3(BJ)": 0.35, "rev-vdW-DF2": 0.25, "RPBE": -0.17, "ωB97M-V on a cluster": 0.31}, "agreement": "The slab's 3 methods with dispersion agree on the sign, and span 0.11 eV, or 46% of r²SCAN+rVV10's value. RPBE, without dispersion, has the opposite sign to r²SCAN+rVV10.", "zero_point_term_to_add_eV": {"r²SCAN+rVV10": -0.03}}], "rate_constants": {"about": "log₁₀ of rates in s⁻¹ over one saddle at one site, by harmonic transition-state theory. Each takes its method's energies, and r²SCAN+rVV10's quantum vibrations of the atoms that the zero-point terms cover, with those under 50 cm⁻¹ raised to that. The spread is that of the methods with dispersion. It isn't the whole error, since tunnelling, other paths, anharmonic motion and the other atoms' entropy are left out. None is given where a barrier is too low for the theory, or from a molecule that the method binds by under 3kT. They haven't been checked against measurements, and aren't rates of growth or etching.", "tables": [{"of": "From the gas over the saddle. It's for a free site and an ideal gas at 1 Torr, and holds while adsorbed molecules mostly desorb again. None is given where they would mostly fill the site.", "rates": [{"celsius": 400, "log10_per_second": {"r²SCAN+rVV10": 4.8, "CCSD(T) on a cluster": 4.2, "HSE06-D3(BJ)": null, "rev-vdW-DF2": null, "RPBE": 3.0, "ωB97M-V on a cluster": 4.5}}, {"celsius": 600, "log10_per_second": {"r²SCAN+rVV10": 4.7, "CCSD(T) on a cluster": 4.3, "HSE06-D3(BJ)": null, "rev-vdW-DF2": null, "RPBE": 3.4, "ωB97M-V on a cluster": 4.6}}, {"celsius": 800, "log10_per_second": {"r²SCAN+rVV10": 4.8, "CCSD(T) on a cluster": 4.4, "HSE06-D3(BJ)": null, "rev-vdW-DF2": null, "RPBE": 3.7, "ωB97M-V on a cluster": 4.6}}, {"celsius": 1000, "log10_per_second": {"r²SCAN+rVV10": null, "CCSD(T) on a cluster": 4.5, "HSE06-D3(BJ)": null, "rev-vdW-DF2": null, "RPBE": 3.9, "ωB97M-V on a cluster": 4.7}}]}, {"of": "From the path's start over the saddle. The molecule can desorb instead, so this doesn't rank gases by how readily they react.", "rates": [{"celsius": 400, "log10_per_second": {"r²SCAN+rVV10": 11.2, "CCSD(T) on a cluster": 11.1, "HSE06-D3(BJ)": 10.8, "rev-vdW-DF2": 11.5, "RPBE": null, "ωB97M-V on a cluster": 10.8}, "spread_in_decades": 0.7}, {"celsius": 600, "log10_per_second": {"r²SCAN+rVV10": 12.1, "CCSD(T) on a cluster": 12.0, "HSE06-D3(BJ)": 11.8, "rev-vdW-DF2": 12.3, "RPBE": null, "ωB97M-V on a cluster": 11.8}, "spread_in_decades": 0.5}, {"celsius": 800, "log10_per_second": {"r²SCAN+rVV10": null, "CCSD(T) on a cluster": null, "HSE06-D3(BJ)": 12.4, "rev-vdW-DF2": null, "RPBE": null, "ωB97M-V on a cluster": 12.4}}]}, {"of": "Backwards from the path's end over the saddle. The molecule can desorb instead, so this doesn't rank gases by how readily they react.", "rates": [{"celsius": 400, "log10_per_second": {"r²SCAN+rVV10": 9.3, "CCSD(T) on a cluster": 8.0, "HSE06-D3(BJ)": 8.9, "rev-vdW-DF2": 9.5, "RPBE": null, "ωB97M-V on a cluster": 8.2}, "spread_in_decades": 1.5}, {"celsius": 600, "log10_per_second": {"r²SCAN+rVV10": null, "CCSD(T) on a cluster": 9.2, "HSE06-D3(BJ)": 9.9, "rev-vdW-DF2": null, "RPBE": null, "ωB97M-V on a cluster": 9.4}}, {"celsius": 800, "log10_per_second": {"r²SCAN+rVV10": null, "CCSD(T) on a cluster": null, "HSE06-D3(BJ)": 10.6, "rev-vdW-DF2": null, "RPBE": null, "ωB97M-V on a cluster": null}}]}]}, "states": {"about": "All of these are r²SCAN+rVV10's, unless a key names another method. An atom's number is its place in the cell, and a bonded neighbour is any atom within about 1.3 times the sum of the covalent radii, which at a saddle can be a mere contact. Energies count from the surface before the step, with any arriving gas far away. An imaginary wavenumber is from DFT's curvature along a direction that the optimiser's model gave, so its size is a lower limit. Stiff vibrations are the harmonic ones above 1300 cm⁻¹, of the atoms around the reacting bonds alone. Bader's charges are left out where their basins were doubtful, and on a slab with covalent bonds between like atoms, where their signs can mislead. Löwdin's are on another scale, and are too positive by the electrons that their orbitals miss, as their mean shows. Atoms' moments are Hirshfeld's. A slab's gap and edges are those of the whole thin slab at its k-points, surface states and underside included, so they aren't the material's own. Those points omit Γ, so they can overstate even the slab's gap, and serve only to compare states. Where a molecule has no bound empty level, its LUMO is a state of its box. The dipole is the whole cell's, and is positive where its positive end is on top.", "in_order": [{"state": "the surface before the step", "is": "a minimum", "lengths_Å": {"Si23–H295": 1.49}, "stiff_vibrations_per_cm": [2156], "bonded_neighbours_Å": {"Si23": "H295 1.49, Si55 2.38, Si54 2.40, Si27 2.50", "H295": "Si23 1.49"}, "loewdin_charges_e": {"Si23": 0.17, "H295": -0.04, "mean of all atoms": 0.04}, "gap_eV": {"r²SCAN+rVV10": 1.42, "HSE06-D3(BJ)": 1.85}, "band_edges_from_the_vacuum_eV": {"r²SCAN+rVV10": {"highest_filled": -5.29, "lowest_empty": -3.87}, "HSE06-D3(BJ)": {"highest_filled": -5.52, "lowest_empty": -3.67}}, "dipole_e_Å": 0.47}, {"state": "the arriving gas", "is": "a molecule of SiH₃", "stiff_vibrations_per_cm": [2203, 2240, 2241], "bonded_neighbours_Å": {"Si297": "H300 1.48, H298 1.48, H299 1.48"}, "loewdin_charges_e": {"Si297": 0.39, "mean of all atoms": 0.05}, "moments_muB": {"molecule": 1.0, "Si297": 0.86}, "homo_lumo_gap_eV": {"r²SCAN+rVV10": 2.72, "HSE06-D3(BJ)": 3.07}}, {"state": "the path's start", "is": "a minimum", "energy_eV": -0.66, "lengths_Å": {"Si297–H295": 2.77, "Si23–H295": 1.49}, "stiff_vibrations_per_cm": [2156, 2190, 2214, 2228], "bonded_neighbours_Å": {"Si23": "H295 1.49, Si55 2.38, Si27 2.44, Si54 2.45", "H295": "Si23 1.49", "Si297": "H300 1.48, H299 1.49, H298 1.49, Si54 2.42"}, "loewdin_charges_e": {"Si23": 0.17, "H295": -0.05, "Si297": 0.43, "mean of all atoms": 0.04}, "moments_muB": {"cell": 1.0, "Si297": 0.17, "Si90": 0.15}, "gap_eV": {"r²SCAN+rVV10": 0.46, "HSE06-D3(BJ)": 0.75}, "dipole_e_Å": 0.47, "other_bonds_since_the_reactants": "Si54–Si297 formed"}, {"state": "the saddle", "is": "a saddle", "energy_eV": -0.11, "lengths_Å": {"Si297–H295": 2.11, "Si23–H295": 1.56}, "angles_deg": {"Si23–H295–Si297": 155}, "imaginary_wavenumber_per_cm": 337, "stiff_vibrations_per_cm": [1531, 2189, 2223, 2231], "bonded_neighbours_Å": {"Si23": "H295 1.56, Si55 2.38, Si54 2.39, Si27 2.51", "H295": "Si23 1.56", "Si297": "H300 1.48, H298 1.48, H299 1.49"}, "loewdin_charges_e": {"Si23": 0.16, "H295": -0.07, "Si297": 0.39, "mean of all atoms": 0.04}, "moments_muB": {"cell": 1.0, "Si297": 0.57, "Si23": 0.14}, "gap_eV": {"r²SCAN+rVV10": 0.92, "HSE06-D3(BJ)": 1.32}, "dipole_e_Å": 0.45}, {"state": "the path's end", "is": "a minimum", "energy_eV": -0.72, "lengths_Å": {"Si297–H295": 1.49, "Si23–H295": 3.6}, "stiff_vibrations_per_cm": [2212, 2225, 2228, 2233], "bonded_neighbours_Å": {"Si23": "Si55 2.38, Si54 2.39, Si27 2.49", "H295": "Si297 1.49", "Si297": "H300 1.48, H298 1.48, H299 1.48, H295 1.49"}, "loewdin_charges_e": {"Si23": 0.03, "H295": -0.11, "Si297": 0.52, "mean of all atoms": 0.04}, "moments_muB": {"cell": 1.0, "Si23": 0.57}, "gap_eV": {"r²SCAN+rVV10": 1.18, "HSE06-D3(BJ)": 1.53}, "dipole_e_Å": 0.48}, {"state": "the surface after the step", "is": "a minimum", "bonded_neighbours_Å": {"Si23": "Si55 2.38, Si54 2.39, Si27 2.50"}, "loewdin_charges_e": {"Si23": 0.03, "mean of all atoms": 0.04}, "moments_muB": {"cell": 1.0, "Si23": 0.61}, "gap_eV": {"r²SCAN+rVV10": 1.2, "HSE06-D3(BJ)": 1.56}, "band_edges_from_the_vacuum_eV": {"r²SCAN+rVV10": {"highest_filled": -5.09, "lowest_empty": -3.88}, "HSE06-D3(BJ)": {"highest_filled": -5.27, "lowest_empty": -3.71}}, "dipole_e_Å": 0.46}, {"state": "the leaving gas", "is": "a molecule of SiH₄", "lengths_Å": {"Si297–H295": 1.48}, "stiff_vibrations_per_cm": [2237, 2242, 2242, 2243], "bonded_neighbours_Å": {"H295": "Si297 1.48", "Si297": "H299 1.48, H295 1.48, H300 1.48, H298 1.48"}, "loewdin_charges_e": {"H295": -0.08, "Si297": 0.56, "mean of all atoms": 0.05}, "homo_lumo_gap_eV": {"r²SCAN+rVV10": 8.81, "HSE06-D3(BJ)": 9.02}}]}, "structures": {"about": "Positions in Å of the reacting groups and the atoms that hold them, with the vacuum along +z. The slab is periodic in its plane, so two bonded atoms may be printed a cell apart. The minima and saddles are r²SCAN+rVV10's.", "the path's start": "Si23 7.80 10.79 13.76; Si27 7.77 13.22 13.56; Si54 5.77 9.81 12.79; Si55 9.62 9.88 12.51; H295 7.93 10.35 15.18; Si297 5.93 8.46 14.80; H298 7.24 7.75 14.79; H299 4.83 7.47 14.83; H300 5.85 9.32 16.01", "the saddle": "Si23 7.71 10.64 13.72; Si27 7.75 13.15 13.57; Si54 5.76 9.88 12.54; Si55 9.61 9.84 12.53; H295 7.60 9.95 15.11; Si297 7.01 8.42 16.44; H298 8.34 7.82 16.69; H299 5.97 7.37 16.26; H300 6.64 9.34 17.55", "the path's end": "Si23 7.71 10.67 13.69; Si27 7.75 13.16 13.55; Si54 5.76 9.87 12.56; Si55 9.61 9.84 12.53; H295 5.90 7.79 14.90; Si297 6.66 8.05 16.15; H298 8.11 8.13 15.84; H299 6.42 6.94 17.10; H300 6.21 9.33 16.74"}, "notes_on_the_results": {"doubts": ["In the path's start the surface's own atoms have moments of 0.7 μB in all, which the surface before the step lacks. The values include that change.", "One of the potential's lowest adsorbed complexes reacted as DFT relaxed it, by this step or another, so there may be a way with no barrier, or a deeper well before the saddle.", "In the path's start, from which the barrier counts, the gas is bonded to Si54 and not to the reacting site. It binds there by 0.66 eV in r²SCAN+rVV10, so much of that value may be its release, and not the reaction's own barrier."]}, "run_times": ["relaxations with the learned potential PET-MAD and D3(BJ) (296 atoms): 41 s on 8 vCPUs (AMD EPYC).", "search for the step's paths with the learned potential PET-MAD and D3(BJ) (300 atoms): 6,630 s on 16 vCPUs (AMD EPYC).", "r²SCAN+rVV10 relaxation in our DFT code, with the learned potential PET-MAD choosing the steps (296 atoms): 129 s on 16 vCPUs (AMD EPYC).", "a run of our DFT code that needed more memory, 15 runs (295 to 300 atoms): 168 to 1,738 s each on 16 vCPUs (AMD EPYC, Intel Xeon).", "r²SCAN+rVV10 single point in our DFT code, with a search for lower electronic states, 6 runs (295 to 300 atoms): 204 to 1,104 s each on 32 vCPUs (AMD EPYC, Intel Xeon).", "r²SCAN+rVV10 relaxation of a molecule in our DFT code, with the learned potential PET-MAD choosing the steps, 2 runs (4 to 5 atoms): 17 to 36 s each on 8 vCPUs (AMD EPYC).", "r²SCAN+rVV10 single point of a molecule in our DFT code, with a search for lower electronic states, 2 runs (4 to 5 atoms): 18 to 37 s each on 8 vCPUs (AMD EPYC, Intel Xeon).", "r²SCAN+rVV10 search for saddles and their ends in our DFT code, with the learned potential PET-MAD choosing the steps (300 atoms): 26,381 s on 32 vCPUs (Intel Xeon).", "r²SCAN+rVV10 relaxation in our DFT code, with the learned potential PET-MAD choosing the steps, 2 runs (295 to 300 atoms): 718 to 1,602 s each on 32 vCPUs (Intel Xeon).", "rev-vdW-DF2 single point of a molecule in our DFT code, with a search for lower electronic states, 2 runs (4 to 5 atoms): 13 to 38 s each on 8 vCPUs (AMD EPYC, Intel Xeon).", "RPBE single point of a molecule in our DFT code, with a search for lower electronic states, 2 runs (4 to 5 atoms): 8 to 21 s each on 8 vCPUs (AMD EPYC, Intel Xeon).", "HSE06-D3(BJ) single point of a molecule in our DFT code, with a search for lower electronic states, 2 runs (4 to 5 atoms): 10 to 16 s each on 8 vCPUs (AMD EPYC, AMD EPYC 9755).", "rev-vdW-DF2 single point in our DFT code, with a search for lower electronic states (296 atoms): 148 s on 32 vCPUs (AMD EPYC).", "RPBE single point in our DFT code, with a search for lower electronic states (296 atoms): 235 s on 16 vCPUs (AMD EPYC).", "HSE06-D3(BJ) single point in our DFT code, with a search for lower electronic states (296 atoms): 47 s on one H200.", "rev-vdW-DF2 single points on 4 structures in our DFT code, with a search for lower electronic states (300 atoms): 2,008 s on 32 vCPUs (AMD EPYC 9755).", "RPBE single points on 4 structures in our DFT code, with a search for lower electronic states (300 atoms): 1,821 s on 16 vCPUs (AMD EPYC).", "HSE06-D3(BJ) single points on 4 structures in our DFT code, with a search for lower electronic states (300 atoms): 179 s on one H100.", "r²SCAN+rVV10 force constants by finite differences in our DFT code, 4 runs (295 to 300 atoms): 868 to 4,182 s each on 32 vCPUs (AMD EPYC, AMD EPYC 9755).", "r²SCAN+rVV10 force constants by finite differences in our DFT code, 2 runs (4 to 5 atoms): 109 to 175 s each on 8 vCPUs (AMD EPYC, Intel Xeon).", "r²SCAN+rVV10 force constants by finite differences in our DFT code (296 atoms): 1,443 s on 16 vCPUs (AMD EPYC).", "single points of a molecule or a capped cluster in HSE06-D3(BJ), ωB97M-V, r²SCAN+rVV10, in a triple-zeta basis, in our DFT code, 7 runs (4 to 29 atoms): 4 to 112 s each on 8 vCPUs (AMD EPYC, AMD EPYC 9755, Intel Xeon).", "CCSD(T) of a molecule or a capped cluster in a triple-zeta basis, with MP2 in a quadruple-zeta one, in our DFT code, 5 runs (24 to 29 atoms): 205 to 1,434 s each on 32 vCPUs (AMD EPYC, AMD EPYC 9755, Intel Xeon).", "CCSD(T) of a molecule or a capped cluster in a triple-zeta basis, with MP2 in a quadruple-zeta one, in our DFT code, 2 runs (4 to 5 atoms): 4 to 7 s each on 8 vCPUs (AMD EPYC, Intel Xeon)."]}